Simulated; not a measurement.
{"formula": "CuFeIrS4", "space_group": "Imma", "property": "relaxed structure and formation energy", "method": {"name": "r²SCAN", "program": "dft", "known_error": "On magnetic metals in our tests, it missed measured formation enthalpies by 0.08 eV per atom and volumes by 2% on average. Its competing phases and elements may have used any of our builds. Put on one zero, their energies agreed within 0.13 meV per atom in nine of ten, but about one magnetic run in fifty ended in another state."}, "notes": ["A learned potential took the relaxation's first steps, and DFT finished it. No distortion of lower symmetry was looked for, except any that an order of spins or orbitals brings, so the crystal may be unstable against one.", "The values with spin–orbit coupling rest on a further run, with no atom moved and the spins started along c. All the others leave it out.", "The hull is built from a list of measured and predicted phases of these elements, in the same method. Most of those were relaxed by a learned potential and then loosely by DFT, which in a few left the potential's cell as it was.", "In our tests the cohesive energies of 22 transition metals missed by 0.4 eV per atom on average, and a compound carries its elements' errors in proportion.", "The states at the Fermi level are averaged over about 0.1 eV.", "A label such as S1 counts that element's sites, in the structure's order.", "Our list of phases has no other structure of this formula, so none was compared.", "Without a U, r²SCAN can turn an insulating sulfide or selenide with moments into a metal, as r²SCAN did GaV₄S₈ in our tests, though most such metals had no gap in HSE06 either.", "r²SCAN can give a metal moments that are too large, or that the real one lacks, and can choose the wrong order."], "values": {"formation_energy_eV_per_atom": -0.474, "energy_above_hull_meV_per_atom": 57, "cohesive_energy_eV_per_atom": 4.4, "band_gap_eV": 0.0, "states_at_fermi_level_per_eV_per_atom": 0.19, "unenhanced_sommerfeld_coefficient_mJ_per_K2_per_mol_of_atoms": 0.45, "density_g_per_cm3": 6.33, "volume_Å3_per_atom": 16.48, "magnetic_order": "antiferromagnetic", "kind_of_order_is_decided_in_this_method": true, "net_moment_μB_per_formula_unit": 0.0, "formation_energy_with_spin_orbit_eV_per_atom": -0.475, "band_gap_with_spin_orbit_eV": 0.0, "states_at_fermi_level_with_spin_orbit_per_eV_per_atom": 0.22, "dimensions_of_bonding": 3, "is_polar": false, "nearest_neighbours_Å": {"Cu–S": 2.26, "Fe–S": 2.32, "Ir–S": 2.36}, "neighbours": {"Cu": "4 S (2 at 2.26 and 2 at 2.28 Å) [CuS₄ tetrahedron, angles 105 to 114°]", "Fe": "6 S (2 at 2.32 and 4 at 2.33 Å) [FeS₆ octahedron, angles 86 to 94°]", "Ir": "6 S at 2.36 Å [IrS₆ octahedron, angles 83 to 97°]", "S1": "1 Cu at 2.28 Å, 2 Fe at 2.33 Å and 1 Ir at 2.36 Å", "S2": "1 Cu at 2.26 Å, 1 Fe at 2.32 Å and 2 Ir at 2.36 Å"}, "shortest_distances_of_other_pairs_Å": {"Fe–Fe": 3.37, "Fe–Ir": 3.44, "Ir–Ir": 3.52}, "lowest_mixture_of_other_formulas": [{"formula": "CuFeS2", "space_group": "I-42d", "share_of_atoms": 0.571, "formation_energy_eV_per_atom": -0.539, "structure_is_from": "the Materials Project"}, {"formula": "IrS2", "space_group": "Pnma", "share_of_atoms": 0.429, "formation_energy_eV_per_atom": -0.52, "structure_is_from": "the Materials Project"}], "energy_above_that_mixture_meV_per_atom": 57}, "structure": {"cell": {"a": 6.739, "b": 7.034, "c": 9.733}, "sites": [["Cu", "4e", 0, 0.25, 0.6297], ["Fe", "4c", 0.25, 0.25, 0.25], ["Ir", "4a", 0, 0, 0], ["S", "8h", 0, 0.0207, 0.2422], ["S", "8i", 0.2331, 0.25, 0.0114]], "relaxed_in": "r²SCAN", "before_relaxation": {"source": "a calculated one, made by putting other elements into a structure from the Materials Project or the Crystallography Open Database and relaxing it with the learned potential PET-OMat", "space_group": "Imma", "cell": {"a": 6.681, "b": 7.065, "c": 9.779}, "sites": [["Cu", "4e", 0, 0.25, 0.6309], ["Fe", "4c", 0.25, 0.25, 0.25], ["Ir", "4a", 0, 0, 0], ["S", "8h", 0, 0.0235, 0.2421], ["S", "8i", 0.2342, 0.25, 0.0151]]}}, "notes_on_the_results": {"notes": ["Through its 4 S, Cu shares corners with 6 Fe and 6 Ir. Through its 6 S, Fe shares edges with 2 Fe and 4 Ir, and corners with 6 Cu. Through its 6 S, Ir shares edges with 4 Fe and 2 Ir, and corners with 6 Cu.", "The formation energy is relative to fcc Cu, ferromagnetic bcc Fe, fcc Ir and orthorhombic S₈.", "It has no gap, as the valence and conduction bands overlap, by at least 0.24 eV.", "With spin–orbit coupling it has no gap, as the valence and conduction bands overlap by at least 0.23 eV. Without it there is none, as they overlap by at least 0.24 eV. The two overlaps come from different k-points, so a change in them needn't all be the coupling's."]}, "run_times": {"relaxation_and_ground_state": ["The learned potential PET-OMat, first guess at the structure, which DFT may not use (14 atoms): 10 s on 4 vCPUs (Intel Xeon).", "r²SCAN single point, 19 runs: from 8 s (14 atoms, 192 k-points, light settings) to 6.6 min (28 atoms, 108 k-points, spin-polarised, light settings) on 4 vCPUs, summing to 30 min.", "r²SCAN single point, 3 runs (28 atoms, 96 k-points, spin-polarised, light settings): 28 to 53 s each on 16 vCPUs (AMD EPYC), summing to 1.9 min.", "r²SCAN single point, 2 runs (spin-polarised, light settings): 4 s (28 atoms, 96 k-points) and 5 s (56 atoms, 48 k-points) on one H100 GPU.", "r²SCAN relaxation (14 atoms, 192 k-points, spin-polarised, 6 steps): 52 s on 4 vCPUs (Intel Xeon 6975P-C).", "r²SCAN relaxation, 2 runs (14 atoms, spin-polarised): 21 s (144 k-points, 6 steps) and 27 s (192 k-points, 5 steps) on 16 vCPUs (AMD EPYC).", "r²SCAN relaxation (14 atoms, 144 k-points, spin-polarised, 9 steps): 6 s on one H100 GPU.", "r²SCAN single point with band energies (28 atoms, 192 k-points, bands at 116 k-points, spin-polarised): 6 s on one H100 GPU.", "r²SCAN single point with band energies (28 atoms, 192 k-points, bands at 28 k-points, spin-polarised): 2.5 min on 4 vCPUs (Intel Xeon 6975P-C).", "r²SCAN single point with band energies (28 atoms, 192 k-points, bands at 10 k-points, spin-polarised): 61 s on 16 vCPUs (AMD EPYC).", "r²SCAN single point with density of states (28 atoms, 54 k-points, 432-point k-mesh for the density of states, spin-polarised): 54 s on 16 vCPUs (Intel Xeon).", "r²SCAN+SOC single point with density of states (28 atoms, 54 k-points, 432-point k-mesh for the density of states): 25 min on 16 vCPUs (AMD EPYC).", "r²SCAN+SOC single point with band energies (28 atoms, 54 k-points, bands at 14 k-points): 7.0 min on 16 vCPUs (AMD EPYC).", "Together these used 12 vCPU-hours and 20 s of an H100."]}}